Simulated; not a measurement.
{"formula": "Sc6C2OS3", "space_group": "C2/m", "property": "relaxed structure and formation energy", "method": {"name": "r²SCAN", "program": "our DFT code", "known_error": "On compounds other than oxides and halides in our tests, it missed measured formation enthalpies by 0.06 eV per atom and volumes by 1.6% on average. Its competing phases and elements may have used any of our builds. Put on one zero, their energies agreed within 0.13 meV per atom in nine of ten, but about one magnetic run in fifty ended in another state."}, "notes": ["A learned potential took the relaxation's first steps, and DFT finished it. No distortion of lower symmetry was looked for, except any that an order of spins or orbitals brings, so the crystal may be unstable against one.", "The hull is built from a list of measured and predicted phases of these elements, in the same method. Most of those were relaxed by a learned potential and then loosely by DFT, which in a few left the potential's cell as it was.", "In our tests the cohesive energies of 22 transition metals missed by 0.4 eV per atom on average, and a compound carries its elements' errors in proportion.", "The states at the Fermi level are averaged over about 0.1 eV.", "A label such as Sc1 counts that element's sites, in the structure's order.", "The formation energy is relative to hcp Sc (ferromagnetic in r²SCAN, unlike the real metal; the moments lower that metal by about 40 meV per Sc atom), graphite, O₂ molecules and orthorhombic S₈.", "Our list of phases has no other structure of this formula, so none was compared."], "structure": {"cell": {"a": 5.937, "b": 10.27, "c": 6.163, "beta": 108.7}, "sites": [["Sc", "4i", 0.2712, 0, 0.7908], ["Sc", "8j", 0.2399, 0.1701, 0.2094], ["C", "4g", 0, 0.3331, 0], ["O", "2a", 0, 0, 0], ["S", "2d", 0, 0.5, 0.5], ["S", "4h", 0, 0.1653, 0.5]], "relaxed_in": "r²SCAN", "before_relaxation": {"source": "a calculated one from the Alexandria database", "space_group": "C2/m", "cell": {"a": 5.947, "b": 10.298, "c": 6.184, "beta": 108.62}, "sites": [["Sc", "4i", 0.2712, 0, 0.7909], ["Sc", "8j", 0.2399, 0.1702, 0.2095], ["C", "4g", 0, 0.3331, 0], ["O", "2a", 0, 0, 0], ["S", "2d", 0, 0.5, 0.5], ["S", "4h", 0, 0.1654, 0.5]]}}, "values": {"formation_energy_eV_per_atom": -1.945, "energy_above_hull_meV_per_atom": 27, "cohesive_energy_eV_per_atom": 6.2, "band_gap_eV": 0.0, "states_at_fermi_level_per_eV_per_atom": 0.3, "unenhanced_sommerfeld_coefficient_mJ_per_K2_per_mol_of_atoms": 0.72, "density_g_per_cm3": 3.79, "volume_Å3_per_atom": 14.83, "magnetic_order": "none", "dimensions_of_bonding": 3, "is_polar": false, "nearest_neighbours_Å": {"Sc–C": 2.31, "Sc–O": 2.36, "Sc–S": 2.57}, "neighbours": {"Sc1": "2 C at 2.31 Å, 1 O at 2.36 Å, 3 S (1 at 2.57 and 2 at 2.61 Å) and 3 Sc (1 at 3.09 and 2 at 3.17 Å) [ScC₂OS₃ octahedron, angles 81 to 96°]", "Sc2": "2 C at 2.31 Å, 1 O at 2.36 Å, 3 S (1 at 2.58 and 2 at 2.62 Å) and 3 Sc (1 at 3.09 and 2 at 3.17 Å) [ScC₂OS₃ octahedron, angles 81 to 96°]", "C": "6 Sc at 2.31 Å", "O": "6 Sc at 2.36 Å", "S1": "6 Sc (2 at 2.57 and 4 at 2.62 Å)", "S2": "6 Sc (2 at 2.58, 2 at 2.61 and 2 at 2.62 Å)"}, "lowest_mixture_of_other_formulas": [{"formula": "Sc3CS2", "space_group": "C2/m", "share_of_atoms": 0.75, "formation_energy_eV_per_atom": -1.777, "structure_is_by_analogy": true}, {"formula": "Sc3CO2", "space_group": "Immm", "share_of_atoms": 0.25, "formation_energy_eV_per_atom": -2.558, "structure_is_from": "Alexandria"}], "energy_above_that_mixture_meV_per_atom": 27}, "repeats": [{"of": "relaxation and ground state", "report": ["VASP relaxed Sc₆C₂OS₃ again in r²SCAN, from our DFT code's structure but with its own starting spins, with VASP's own PAW files and energies of the elements. Our DFT code's values are in brackets.", "It has space group C2/m, with a = 5.931 Å (5.937 Å), b = 10.274 Å (10.270 Å), c = 6.161 Å (6.163 Å), β = 108.65° (108.70°), and no atom shifted by more than 0.004 Å within the cell.", "Formation energy: −1.945 eV per atom (−1.945).", "Volume: 14.82 Å³ per atom (14.83).", "Gap: 0.00 eV (0.00)."], "run_times": {"this_calculation": ["The learned potential PET-OMat, finite-difference Hessian to precondition DFT's relaxation (12 atoms): 11 s on 4 vCPUs (AMD EPYC)."]}}], "notes_on_the_results": {"notes": ["Through its 2 C, 1 O and 3 S, each Sc shares edges with 12 Sc, and corners with 6 Sc (Sc–C/O/S–Sc 178 to 180°).", "The relaxed crystal is itself among the listed phases, one from Alexandria.", "No lower state came from starting with parallel spins."]}, "run_times": {"relaxation_and_ground_state": ["The learned potential PET-MAD, first guess at the structure, which DFT may not use (12 atoms): 11 s on 4 vCPUs (Intel Xeon).", "Our DFT code, r²SCAN single point, 2 runs (12 atoms): 14 s (192 k-points, light settings) and 24 s (60 k-points, spin-polarised) on 4 vCPUs (AMD EPYC).", "Our DFT code, r²SCAN single point, 3 runs (12 atoms): from 9 s (192 k-points, spin-polarised, light settings) to 12 s (567 k-points) on 16 vCPUs (AMD EPYC), summing to 31 s.", "Our DFT code, r²SCAN relaxation (12 atoms, 240 k-points, 5 steps): 13 s on 16 vCPUs (AMD EPYC).", "Our DFT code, r²SCAN single point with band energies (12 atoms, 256 k-points, bands at 402 k-points): 18 s on 16 vCPUs (AMD EPYC).", "Together these used 20 vCPU-minutes."]}}